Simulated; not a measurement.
{"formula": "Ca4TiN4", "space_group": "P-1", "property": "point defect", "of": {"defect": "interstitial Ti"}, "method": {"name": "r²SCAN supercell at one k-point, searched from several starting structures in PBEsol, corrected for its size, and set against HSE06's band edges", "program": "VASP 6.6.1, with our DFT code for the band edges and the permittivity, and pydefect 0.10.1 for the correction", "known_error": "This sort of defect wasn't checked systematically, but donors' levels deeper than 0.1 eV were 0.4 eV from measured ones on average, and anion vacancies' 0.6 eV; formation energies were 0.5 eV off for Schottky and Frenkel pairs, nearly all in halides, and a like calculation of neutral oxygen vacancies was 0.8 eV off."}, "notes": ["Charges from +4 to +2 were calculated, in a supercell of 54 atoms whose images lie 9.8 Å apart. There, at one mean-value k-point, away from Γ, VASP relaxed six defect structures with PBEsol, and then, with r²SCAN, the best at each charge that the defect held. A relaxation stops, often at its first step in the second functional, once it is predicted to gain under 4 meV more in the first or 8 meV in the second, and that gain is counted. One that runs out of steps may have up to 50 meV left. The size correction (after Kumagai and Oba) uses a static permittivity of 14.0 to 18.1 by axis.", "Each charge's spin was chosen at a k-point that splits degenerate levels, and in PBEsol unless another came close there, so a higher one may be the true one. Only its likeliest places were calculated, so a lower one may have been missed. Only the nearest neighbours are listed, so longer bonds may be left out.", "The remaining notes are on the crystal's structure and ground state.", "The gap in r²SCAN is typically 20 to 30% too narrow, by our tests."], "caution": "Some of these results are doubtful; see the notes after them.", "structure": {"cell": {"a": 5.972, "b": 6.009, "c": 8.957, "alpha": 71.69, "beta": 79.55, "gamma": 67.97}, "sites": [["Ca", "2i", 0.2287, 0.4204, 0.3231], ["Ca", "2i", 0.2358, 0.9543, 0.1063], ["Ca", "2i", 0.2611, 0.7703, 0.5189], ["Ca", "2i", 0.2706, 0.5191, 0.9274], ["Ti", "2i", 0.284, 0.1523, 0.7435], ["N", "2i", 0.0294, 0.2916, 0.8898], ["N", "2i", 0.1186, 0.1674, 0.5718], ["N", "2i", 0.482, 0.3649, 0.696], ["N", "2i", 0.487, 0.824, 0.8639]], "relaxed_in": "r²SCAN", "starting_structure": "a measured one from the Crystallography Open Database"}, "values": {"stable_charges": null, "transition_levels": null, "formation_energy_with_fermi_level_at_valence_band_top_eV": null, "formation_energy_with_fermi_level_in_mid_gap_eV": null}, "ground_state": {"method": "r²SCAN", "program": "our DFT code", "energy_above_hull_meV_per_atom": 0, "magnetic_order": "none"}, "notes_on_the_results": {"notes": ["The band edges are HSE06's, by our DFT code, 2.5 eV apart. Aligned by the mean electrostatic potential, HSE06's valence-band top lies 0.46 eV below r²SCAN's, and its conduction-band bottom 0.10 eV above r²SCAN's, whose gap is 1.93 eV with the supercell's settings. Unless it is said below, a deep level stays put while those edges move, so its depth changes by that edge's shift.", "The defect's levels aren't settled, since at a charge of +4 and +2 the whole cell rearranged. Started from the same rearrangement, the perfect supercell gains nothing that matters in PBEsol, so the rearrangement is the defect's own, and reaches too far for this cell.", "The study goes on without counting those runs of the defect, so none of the numbers below is settled. That leaves no calculated state at a charge of +2, though one there may be stable. It may lie far lower, so any formation energy below may be far too high, and any charge beyond those that were calculated is a guess. As the Fermi level rises through the gap, the defect's charge goes from +3 to +2, then +1, then 0. (+3/+2) isn't settled: at a charge of +2, a state that holds its electron may be missing. (+2/+1) isn't settled: at a charge of +2, a state that holds its electron may be missing. (+1/0) isn't settled: at a charge of +1, a further electron may well be held like the one before it, but this method can't show by how much. It isn't known whether the defect can turn negative.", "At a charge of +3, with one unpaired electron and 71% of the atoms' spin on one Ti, it has 3 N at 1.88 to 1.94 Å, and one Ca atom has moved 1.7 Å away from it.", "Formation energy, not settled: 2.82 eV with the Fermi level in mid-gap (−0.90 eV at the valence-band top and 6.14 eV or less at the conduction-band bottom), under the conditions of growth that favour the defect most, with a chemical potential, counted from the element at 0 K, of −1.12 eV for Ti, in equilibrium with elemental Ca and solid TiN from the Materials Project. Under the conditions that favour it least, it costs 3.36 eV more. Where the energy is below zero, the defect would form until it had moved the Fermi level.", "At a charge of +4 and +2 at least one starting structure didn't settle, or rearranged the whole cell, and is left out. Where Ti has a partly filled d or f shell, its levels are less sure, since r²SCAN misplaces such a shell.", "These further numbers aren't settled. States at a charge of +4 and +2 aren't counted, since the whole cell rearranged. If they are counted, then by r²SCAN's own states, at +4, +3 and +2, the metastable (+3/+2) lies 0.60 eV above the valence-band top, and (+4/+2) lies 1.03 eV above the valence-band top. The formation energy in mid-gap is then 2.18 eV, under the conditions of growth that favour the defect most."]}, "run_times": {"this_property": ["Our DFT code, r²SCAN single point (18 atoms, 32 k-points): 10 s on 4 vCPUs (AMD EPYC).", "Our DFT code, HSE06 single point (18 atoms, 32 k-points): 2.0 min on 16 vCPUs (AMD EPYC).", "Our DFT code, r²SCAN single point with band energies (18 atoms, 75 k-points, bands at 4 k-points): 7 s on 16 vCPUs (AMD EPYC).", "Our DFT code, r²SCAN DFPT Γ-point phonons, permittivity and Born charges with their ground state (18 atoms, 60 k-points, further k-points of its own for the field's response): 84 s on 16 vCPUs (AMD EPYC).", "pydefect, finite-size charge corrections, 10 runs: 1 to 3 s each on 4 vCPUs, summing to 22 s.", "Its runs, timed or not, include those on the perfect crystal, and any on an element, but not those behind its hull of competing phases."]}}